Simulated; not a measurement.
{"material": "amorphous SiO₂/largely crystalline HfO₂ with an oxide layer of Gd, at 3.6×10¹⁴ cations/cm²", "family": "thinner and thicker dipole layers between amorphous silica and largely crystalline hafnia", "design": {"dopant": "Gd", "codopant": null, "share": 50, "cations": 4}, "added_cations_1e14_per_cm2": {"Gd": 3.63}, "method": "Learned potentials made this structure. NEP89 quenched the two films, and PET-MAD relaxed them, and then, with every mass set to 25 u, melted the middle of the stack at 5000 K, held it at 3200 K for 4.5 ps, cooled it to 1400 K in 9 ps and then to 100 K, and relaxed it. r²SCAN in VASP at 420 eV (PAW, Γ point, dipole correction) then relaxed it for up to 12 steps, towards 0.12 eV/Å. Atoms tagged 0 stayed where the potentials put them, and those tagged 2 moved as one body. A threshold shift is the vacuum step of a blank, which is the same stack with a layer of HfO₂, less this stack's. The learned potential is poor for open 4f shells, so it melted Y in place of Gd, and only the DFT relaxation tells the two apart. There Gd is trivalent, with its 4f electrons held in the core, so their levels are left out of the gap. Our DFT code has no PAW file of Eu, Gd or Yb with 4f in the core, so VASP calculated these cells. The undoped ones are our DFT code's. The blank's layer has as many cations as this one. What HSE06 adds to the blank is taken from a blank with eight. No cell was tested for whether bonds still join the silica to the hafnia.", "check_against_measurements": "At this dose the method failed its check. With La, Al and Y, mean shifts from the blank were 0.165 V off, where predicting no shift gives 0.166, though the three came out in the measured order. From the stack with no layer, which wasn't the check's zero, they were 0.05 V off. The measured values were interpolated or scaled from other doses, and the other elements and quantities are unchecked at this one. Measured with Gd alone, in other stacks: about −0.35 V from a cap of unknown dose, though +0.11 V without the gate's silicon overlayer (Caraveo-Frescas et al., Applied Physics Letters, 2012).", "limits": "There is no silicon channel, gate metal or fixed charge, and the layer was put at the interface by hand. The potentials have no explicit long-range electrostatics. PET-MAD's energies favour large dipoles more than r²SCAN's do, so it probably exaggerates differences between layers. The slab's free faces can set its gap. The melt's height is fixed by an assumed volume for each oxide, which the added thickness mostly repeats.", "note": "This is one small glass. Its step scatters from glass to glass by 0.6 to 1.2 V, depending on the layer, so only the mean of many is a prediction. A state's shares are of its weight inside VASP's PAW spheres, and another division would give other shares.", "zero_of_the_shifts": "The blank only adds HfO₂ to HfO₂, which should shift nothing, yet its vacuum step lies 0.21 ± 0.05 V from that of the stack with no layer, for an unknown cause. So the zero of these shifts is unsure by about that much, and those from the blank were mostly more negative than the measured ones.", "threshold_shift_of_all_cells_V": {"mean": -0.266, "standard_error": 0.08, "cells": 127, "mean_from_the_stack_with_no_layer": -0.051}, "r2SCAN": {"vacuum_step_hafnia_less_silica_eV": -1.393, "slab_gap_eV": 4.041, "highest_filled_state_shares": {"O": 0.98, "Si": 0.01, "Hf": 0.0, "Gd": 0.01}, "lowest_empty_state_shares": {"O": 0.15, "Si": 0.0, "Hf": 0.84, "Gd": 0.02}, "threshold_shift_V": -0.687, "largest_force_left_eV_per_angstrom": 0.095, "dopants": {"Gd": {"effective_coordination_number": 5.03, "oxygen_bond_angstrom": 2.297, "share_of_its_oxygens_on_Si": 0.37, "share_of_its_oxygens_on_Hf": 0.74}}, "Si_O_Si_bridges": 44, "oxygens_on_one_Si": 8, "O_O_bonds": 0}, "structure_from_the_learned_potentials": {"cell_angstrom": [10.5, 10.5, 28.0], "elements": "O O O O O Si O Si O O O O Si O Si O Si O Si O O O O Si O Si Si Si O Si O O O Si O Si Si O Si Si O O Si O O Si O Si O O O O O O O Si Si O O O O Si O O O O O O Si O O Si O Hf O O O O Hf Hf O O Hf O O Hf O O Hf O Hf O O O O O Hf O Hf O O O O O O O Hf O O O Hf Hf Hf O O Hf O Hf Hf O O O Hf Hf Hf O O O O O O Hf Hf Hf O O Hf O O O O O O Hf O Gd Gd Gd Gd O O O O O", "tags": "0001011101010110011000000001011011100000001011011100110001011111101111011222212112112211212122221211222212212112211212122211112221121112111112121111111111", "positions_angstrom": [[1.98, 3.914, 7.951], [7.871, 2.614, 8.069], [5.545, 5.747, 6.573], [4.771, 7.835, 10.235], [4.013, 0.08, 5.993], [1.442, 1.758, 11.896], [1.717, 5.844, 12.429], [1.933, 4.767, 11.238], [9.98, 6.447, 5.192], [6.788, 1.88, 11.027], [4.756, 4.007, 8.341], [5.224, 0.273, 12.15], [0.583, 4.335, 8.681], [6.664, 9.677, 10.178], [2.529, 6.847, 13.441], [0.914, 9.46, 8.931], [7.845, 2.907, 6.454], [1.492, 3.369, 11.894], [2.058, 0.008, 9.525], [8.814, 4.104, 5.933], [8.344, 1.584, 5.619], [6.611, 7.559, 8.25], [1.002, 4.284, 5.538], [5.262, 9.753, 6.609], [1.362, 9.98, 6.417], [8.335, 0.04, 6.141], [10.143, 5.045, 6.032], [9.484, 0.285, 11.572], [5.351, 8.254, 5.986], [5.224, 6.484, 14.331], [10.2, 9.393, 11.4], [2.798, 0.661, 8.245], [3.46, 2.354, 17.107], [6.655, 0.286, 11.381], [2.8, 1.303, 12.68], [9.176, 7.733, 5.83], [5.084, 4.227, 6.771], [10.095, 8.07, 7.127], [2.203, 3.553, 6.363], [0.196, 9.522, 7.482], [6.27, 3.27, 6.203], [4.989, 9.603, 8.196], [4.351, 1.686, 12.267], [9.394, 0.018, 7.396], [9.09, 1.023, 10.131], [4.57, 3.82, 9.99], [2.123, 1.965, 6.058], [3.271, 8.157, 10.84], [7.996, 0.034, 12.301], [5.948, 4.315, 10.692], [6.756, 10.362, 6.48], [8.835, 9.25, 5.212], [2.08, 7.329, 10.223], [3.18, 7.994, 12.492], [10.26, 2.956, 8.854], [2.582, 0.539, 6.646], [6.294, 7.138, 6.703], [3.062, 9.739, 10.499], [7.734, 7.048, 6.022], [3.71, 5.972, 14.104], [8.468, 3.631, 10.381], [7.165, 3.442, 11.297], [7.702, 3.954, 12.759], [3.359, 4.776, 10.506], [1.441, 1.225, 10.367], [10.331, 5.324, 7.634], [4.218, 2.385, 10.737], [0.759, 5.08, 10.11], [8.858, 2.44, 9.364], [5.099, 2.59, 13.386], [3.7, 4.014, 5.955], [5.787, 8.634, 9.251], [3.477, 10.285, 17.114], [1.784, 7.325, 21.281], [5.281, 0.642, 22.808], [0.033, 0.955, 20.982], [5.28, 3.449, 22.746], [8.564, 2.578, 18.512], [8.784, 2.075, 21.276], [5.119, 1.037, 17.364], [10.428, 5.934, 16.212], [1.781, 0.642, 22.804], [3.341, 3.678, 18.651], [10.481, 1.271, 12.464], [5.285, 8.702, 22.754], [5.284, 7.326, 21.285], [5.386, 7.573, 19.169], [0.479, 8.339, 16.858], [3.534, 9.991, 22.38], [1.775, 7.505, 18.975], [0.035, 9.993, 22.378], [5.387, 8.062, 14.616], [3.533, 0.956, 20.988], [8.784, 5.89, 22.806], [5.279, 5.888, 22.808], [7.037, 8.734, 20.803], [10.025, 7.609, 15.029], [0.033, 6.208, 20.986], [6.821, 3.489, 18.6], [7.503, 5.168, 17.771], [1.782, 5.889, 22.802], [3.533, 6.209, 20.986], [1.78, 3.449, 22.741], [7.033, 6.21, 20.993], [1.902, 2.298, 19.175], [3.527, 3.479, 20.791], [0.031, 4.738, 22.37], [0.28, 1.83, 16.737], [0.033, 8.729, 20.8], [8.527, 3.094, 15.577], [1.878, 1.116, 17.599], [3.529, 4.739, 22.372], [5.282, 2.075, 21.279], [9.025, 9.483, 15.251], [6.617, 0.104, 16.242], [7.035, 9.992, 22.384], [5.204, 2.205, 19.137], [1.782, 2.074, 21.272], [7.218, 9.023, 18.781], [1.786, 8.7, 22.75], [8.782, 3.451, 22.745], [0.028, 3.48, 20.788], [1.794, 6.692, 16.982], [7.082, 8.832, 15.302], [10.468, 8.858, 18.708], [8.796, 7.692, 19.2], [7.031, 3.483, 20.793], [7.033, 0.96, 20.995], [8.785, 8.701, 22.758], [3.749, 7.336, 17.188], [5.428, 10.057, 18.743], [7.031, 4.74, 22.377], [5.775, 6.296, 17.543], [3.612, 8.833, 18.609], [6.945, 7.976, 17.083], [8.788, 0.643, 22.805], [8.145, 6.037, 12.812], [1.63, 10.061, 18.836], [2.02, 4.864, 17.758], [1.676, 7.337, 14.748], [6.188, 2.688, 16.801], [3.542, 8.733, 20.798], [5.017, 4.808, 18.617], [8.784, 7.328, 21.286], [8.861, 10.125, 18.284], [9.712, 4.029, 17.066], [8.762, 1.032, 16.434], [10.497, 7.376, 10.966], [6.485, 3.58, 14.725], [8.053, 7.093, 14.711], [6.158, 5.988, 13.147], [8.42, 6.641, 11.069], [5.644, 5.552, 15.646], [10.007, 6.928, 13.151]]}, "structure_after_r2SCAN": {"cell_angstrom": [10.5, 10.5, 28.0], "elements": "O O O O O Si O Si O O O O Si O Si O Si O Si O O O O Si O Si Si Si O Si O O O Si O Si Si O Si Si O O Si O O Si O Si O O O O O O O Si Si O O O O Si O O O O O O Si O O Si O Hf O O O O Hf Hf O O Hf O O Hf O O Hf O Hf O O O O O Hf O Hf O O O O O O O Hf O O O Hf Hf Hf O O Hf O Hf Hf O O O Hf Hf Hf O O O O O O Hf Hf Hf O O Hf O O O O O O Hf O Gd Gd Gd Gd O O O O O", "tags": "0001011101010110011000000001011011100000001011011100110001011111101111011222212112112211212122221211222212212112211212122211112221121112111112121111111111", "positions_angstrom": [[1.98, 3.914, 7.951], [7.871, 2.614, 8.069], [5.545, 5.747, 6.573], [4.777, 7.841, 10.223], [4.013, 0.08, 5.993], [1.409, 1.788, 11.878], [1.621, 5.909, 12.34], [1.889, 4.795, 11.215], [9.98, 6.447, 5.192], [6.771, 1.92, 10.965], [4.756, 4.007, 8.341], [5.213, 0.312, 12.11], [0.583, 4.335, 8.681], [6.673, 9.696, 10.155], [2.398, 6.944, 13.329], [0.914, 9.46, 8.931], [7.845, 2.907, 6.454], [1.468, 3.398, 11.884], [2.048, 0.028, 9.518], [8.814, 4.104, 5.933], [8.344, 1.584, 5.619], [6.611, 7.559, 8.25], [1.002, 4.284, 5.538], [5.262, 9.753, 6.609], [1.362, 9.98, 6.417], [8.335, 0.04, 6.141], [10.143, 5.045, 6.032], [9.454, 0.326, 11.576], [5.351, 8.254, 5.986], [5.086, 6.584, 14.128], [10.175, 9.435, 11.414], [2.798, 0.661, 8.245], [3.292, 2.48, 16.801], [6.636, 0.331, 11.329], [2.77, 1.313, 12.638], [9.176, 7.733, 5.83], [5.084, 4.227, 6.771], [10.095, 8.07, 7.127], [2.203, 3.553, 6.363], [0.196, 9.522, 7.482], [6.27, 3.27, 6.203], [4.989, 9.603, 8.196], [4.314, 1.711, 12.204], [9.394, 0.018, 7.396], [9.066, 1.048, 10.135], [4.53, 3.837, 9.964], [2.123, 1.965, 6.058], [3.254, 8.167, 10.748], [7.954, 0.089, 12.29], [5.908, 4.341, 10.65], [6.756, 10.362, 6.48], [8.835, 9.25, 5.212], [2.084, 7.337, 10.09], [3.088, 8.057, 12.387], [10.26, 2.956, 8.854], [2.582, 0.539, 6.646], [6.294, 7.138, 6.703], [3.078, 9.76, 10.45], [7.734, 7.048, 6.022], [3.558, 6.068, 14.016], [8.452, 3.68, 10.318], [7.143, 3.484, 11.22], [7.7, 4.048, 12.646], [3.324, 4.79, 10.501], [1.405, 1.233, 10.357], [10.331, 5.324, 7.634], [4.178, 2.385, 10.671], [0.721, 5.09, 10.092], [8.854, 2.455, 9.35], [5.046, 2.655, 13.284], [3.7, 4.014, 5.955], [5.798, 8.635, 9.243], [3.286, 10.401, 16.808], [1.559, 7.467, 20.939], [5.056, 0.784, 22.467], [-0.192, 1.097, 20.64], [5.055, 3.591, 22.405], [8.386, 2.681, 18.358], [8.559, 2.217, 20.934], [4.92, 1.147, 17.06], [10.228, 6.09, 15.997], [1.556, 0.784, 22.462], [3.143, 3.792, 18.33], [10.449, 1.317, 12.458], [5.06, 8.844, 22.413], [5.06, 7.468, 20.943], [5.176, 7.724, 18.868], [0.272, 8.47, 16.588], [3.309, 10.133, 22.038], [1.537, 7.634, 18.693], [-0.19, 10.135, 22.036], [5.267, 8.17, 14.266], [3.308, 1.098, 20.647], [8.559, 6.032, 22.464], [5.054, 6.03, 22.466], [6.812, 8.876, 20.462], [9.843, 7.722, 14.797], [-0.192, 6.35, 20.644], [6.642, 3.603, 18.32], [7.321, 5.311, 17.6], [1.557, 6.031, 22.46], [3.308, 6.351, 20.644], [1.555, 3.591, 22.399], [6.808, 6.352, 20.651], [1.694, 2.423, 18.837], [3.302, 3.621, 20.449], [-0.194, 4.88, 22.029], [0.102, 1.927, 16.459], [-0.192, 8.871, 20.458], [8.453, 3.337, 15.42], [1.706, 1.227, 17.276], [3.304, 4.881, 22.03], [5.057, 2.217, 20.938], [8.85, 9.593, 15.023], [6.387, 0.182, 15.956], [6.81, 10.134, 22.042], [4.994, 2.331, 18.819], [1.557, 2.216, 20.931], [7.012, 9.173, 18.454], [1.562, 8.842, 22.408], [8.557, 3.593, 22.403], [-0.197, 3.622, 20.446], [1.585, 6.83, 16.75], [6.921, 8.977, 14.999], [10.241, 9.035, 18.4], [8.58, 7.849, 18.874], [6.806, 3.625, 20.452], [6.808, 1.102, 20.653], [8.56, 8.843, 22.416], [3.526, 7.47, 16.93], [5.216, 10.188, 18.43], [6.806, 4.882, 22.035], [5.642, 6.425, 17.341], [3.406, 8.973, 18.291], [6.748, 8.11, 16.777], [8.563, 0.785, 22.464], [8.012, 6.144, 12.583], [1.43, 10.194, 18.52], [1.776, 4.963, 17.471], [1.494, 7.48, 14.564], [6.143, 2.709, 16.547], [3.317, 8.875, 20.457], [4.816, 4.892, 18.283], [8.56, 7.47, 20.944], [8.641, 10.279, 18.018], [9.704, 4.147, 16.952], [8.501, 1.241, 16.213], [10.423, 7.438, 10.769], [6.409, 3.81, 14.546], [7.887, 7.24, 14.413], [6.015, 5.929, 13.009], [8.278, 6.768, 10.848], [5.51, 5.729, 15.482], [9.869, 6.915, 12.94]]}, "run_times": ["melt and quench of 2 cells with the learned potential PET-MAD, 64 runs (154 atoms): 1,945 to 4,539 s each on 4 vCPUs (AMD EPYC, Intel Xeon).", "r²SCAN relaxation in VASP, 128 runs (154 atoms): 628 to 22,147 s each on 16 vCPUs (AMD EPYC, Intel Xeon).", "HSE06 single point in VASP, 4 runs (154 atoms): 990 to 1,889 s each on 16 vCPUs (AMD EPYC)."]}